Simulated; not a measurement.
{"formula": "La2Au3SnGe4", "space_group": "P-4m2", "property": "plasma frequency and Fermi velocity", "method": {"name": "r²SCAN", "program": "The DFT code and BoltzTraP2 26.3.1", "known_error": "In our tests on 28 metals, its plasma frequencies missed the measured ones by 13% in the median and were mostly too high, most of all in the magnets Fe and FeSn, at 1.7 and 2.6 times the measured."}, "notes": ["BoltzTraP2 interpolated the bands from 600 irreducible k-points. The sums over the Fermi surface are at 300 K, without spin–orbit coupling. The plasma frequency is Drude's, unscreened. All electrons are taken to have one mean free path λ, which isn't calculated. Correlations that make electrons heavier are left out."], "values": {"plasma_frequency_eV": 3.94, "rms_fermi_velocity_1e5_m_per_s": 5.65, "resistivity_times_mean_free_path_1e-16_ohm_m2": 20.0, "lowest_plasma_frequency_eV": 2.37, "highest_plasma_frequency_eV": 4.52, "resistivity_times_mean_free_path_along_best_axis_1e-16_ohm_m2": 16.0, "resistivity_times_mean_free_path_along_worst_axis_1e-16_ohm_m2": 40.1}, "structure": {"cell": {"a": 4.655, "c": 10.211}, "sites": [["La", "2g", 0, 0.5, 0.2629], ["Au", "1a", 0, 0, 0], ["Au", "2g", 0, 0.5, 0.6169], ["Sn", "1b", 0.5, 0.5, 0], ["Ge", "1c", 0.5, 0.5, 0.5], ["Ge", "1d", 0, 0, 0.5], ["Ge", "2g", 0, 0.5, 0.8608]], "relaxed_in": "r²SCAN", "starting_structure": "a calculated one from the Alexandria database"}, "ground_state": {"method": "r²SCAN", "program": "dft", "energy_above_hull_meV_per_atom": 100, "magnetic_order": "none"}, "notes_on_the_results": {"notes": ["The plasma frequency is 4.52 eV in the ab plane and 2.37 along c, with a root mean square of 3.94. On their own k-mesh, these sums have 0.41 states per eV and atom at the Fermi level.", "The resistivity times λ is 16.0 × 10⁻¹⁶ Ω m² in the ab plane and 40.1 along c, with a harmonic mean of 20.0."]}, "run_times": {"this_property": ["r²SCAN single point with band energies (10 atoms, 196 k-points, bands at 50 k-points): 29 s on 4 vCPUs (AMD EPYC).", "r²SCAN single point with band energies, 6 runs (10 atoms, 196 k-points): from 15 s (bands at 105 k-points) to 45 s (bands at 320 k-points) on 16 vCPUs (AMD EPYC), summing to 3.2 min.", "BoltzTraP2, band interpolation and Boltzmann transport, 4 runs (10 atoms, 5 bands): from 3 s (50 irreducible k-points) to 6 s (600 irreducible k-points) on 4 vCPUs (AMD EPYC), summing to 17 s.", "Together these used 55 vCPU-minutes."]}}